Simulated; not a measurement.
{"series": "Water molecules in amorphous In–Ga–Zn oxides in which Zn is 1/3 of the cations", "what_changes": "how much of the rest is Ga, in place of In, and the rate of cooling where the members' names differ in it", "about": "These values are gathered from the members' own records, and the series may have further members that aren't given here. A pair of members is compared in the methods that have both. The methods disagree on it if two put it in opposite orders, each by more than any stated margin, and it's otherwise too close to tell if one is within that margin. Signs are counted likewise. A percentage is null where the mean size is within the margin. Agreement between methods doesn't show that they're right.", "quantities": [{"quantity": "the mean over sites of the formation energy at charge 0, as two hydroxyls, in eV", "methods_and_checks": ["Plane-wave PAW DFT in our DFT code, in periodic amorphous cells of about 72 metal atoms that a learned potential quenched and r²SCAN relaxed. r²SCAN found the structures, and the hybrids are single points there. DD-PBE0 has 1/ε∞ of exact exchange, and HISS is a double range-separated hybrid. Each site is an O that was chosen beside its cell's widest void. \"HSE06, relaxed\" is no single point, but has each structure converged again in HSE06. At each charge DFT relaxed starting structures about the site. Where a first round of those gave a form of the wanted sort, with an even number of electrons, a learned potential proposed more. The lowest form of that sort was taken, which needn't be the lowest in the cell. Where hops were searched, it then settled, step by step, into any lower minimum that it reaches with its charge kept, either over less than 0.2 eV or, if that minimum is no hop away, by a way no higher than its lowest hop. The film wasn't annealed about it. Only the neutral molecule was searched, whole or split into two hydroxyls. For those, each H in turn was also tried on every O within 6 Å of the chosen one, so they needn't be neighbours. The first starts lay within about 3.5 Å of the chosen O, and were followed wherever they relaxed to. No dispersion correction was added, which would lower a molecule's energy in the film. Its turning and rattling are treated as harmonic vibrations, which is crude in a wide void. A formation energy counts from the free molecule at rest. A site that has no such form, as one that traps nothing, has no value. Two sites that lead to one form count once. The methods share their sites, so they can agree on a difference that is only the sites' scatter. At 30 sites of ten such defects in three compositions, r²SCAN's search was repeated with up to twice the starts and other random shakes. Of their 55 forms, 51 kept their energy within 0.05 eV. The other four differed by 0.3 to 0.5 eV (20 to 35% of r²SCAN's mean gap), two each way, so a search can miss a lower form. In cells four times as large, relaxed again in r²SCAN at the lower cutoff and with no new search, 55 formation energies moved by 0.13 eV, and 39 levels by 0.12 (root mean squares; both about 9% of that gap). Those of charged added O, of two holes and of two trapped electrons moved by up to 0.5. At the same structures, 16 r²SCAN levels differed in VASP by 0.04 eV, and 47 formation energies by 0.08 (root mean squares; 3 and 6% of that gap). No energy or level of this defect in an amorphous film was compared with a measurement, so those and their trends with composition are unchecked. In crystals, the enthalpies of making Zn(OH)₂, GaOOH and In(OH)₃ from their metals' oxides and water vapour were compared with measured ones, at 298 K and with r²SCAN's harmonic modes. HSE06's were 20% off (0.14 eV for each H₂O; a root mean square), within our bar of 0.2 eV, DD-PBE0's 19%, HISS's 18% and r²SCAN's 6%. HSE06's changes between metals were off by 97% of the measured changes (0.2 eV), which misses our bar of 50%, mostly as it binds GaOOH's water too weakly. The other hybrids' were about as far off, and r²SCAN's by 25%."], "members": [{"member": "In:Ga:Zn = 2:0:1, cooled at 30 K/ps", "note": "Over 8 of 8 sites, with a standard error of about 0.19.", "r²SCAN": -1.42, "HSE06": -1.15, "DD-PBE0": -1.16, "HISS": -1.38, "HSE06, relaxed": -1.13}, {"member": "In:Ga:Zn = 5:1:3, cooled at 10 K/ps", "note": "Over 6 of 6 sites, with a standard error of about 0.14.", "r²SCAN": -1.3, "HSE06": -1.03, "DD-PBE0": -1.06, "HISS": -1.24, "HSE06, relaxed": -1.02}, {"member": "In:Ga:Zn = 3:1:2, cooled at 10 K/ps", "note": "Over 7 of 7 sites, with a standard error of about 0.18.", "r²SCAN": -1.25, "HSE06": -0.96, "DD-PBE0": -0.99, "HISS": -1.16, "HSE06, relaxed": -0.95}, {"member": "In:Ga:Zn = 4:2:3, cooled at 10 K/ps", "note": "Over 6 of 6 sites, with a standard error of about 0.14.", "r²SCAN": -1.24, "HSE06": -0.88, "DD-PBE0": -0.91, "HISS": -0.98, "HSE06, relaxed": -0.87}, {"member": "In:Ga:Zn = 1:1:1, cooled at 10 K/ps", "note": "Over 8 of 8 sites, with a standard error of about 0.11.", "r²SCAN": -1.14, "HSE06": -0.83, "DD-PBE0": -0.87, "HISS": -0.98, "HSE06, relaxed": -0.83}, {"member": "In:Ga:Zn = 1:3:2, cooled at 10 K/ps", "note": "Over 8 of 8 sites, with a standard error of about 0.10.", "r²SCAN": -1.14, "HSE06": -0.77, "DD-PBE0": -0.8, "HISS": -0.83, "HSE06, relaxed": -0.77}, {"member": "In:Ga:Zn = 0:2:1, cooled at 10 K/ps", "note": "Over 8 of 8 sites, with a standard error of about 0.13.", "r²SCAN": -1.03, "HSE06": -0.72, "DD-PBE0": -0.76, "HISS": -0.8, "HSE06, relaxed": -0.72}], "agreement": {"margin": 0.26, "all methods": {"on_each_member's_sign": {"agree": 7, "disagree": 0}, "on_each_pair's_order": {"agree": 4, "disagree": 0, "too_close_to_tell": 17}}, "HSE06 against r²SCAN": {"on_each_member's_sign": {"agree": 7, "disagree": 0}, "on_each_pair's_order": {"agree": 4, "disagree": 0, "too_close_to_tell": 17}, "mean_difference": 0.311, "mean_absolute_difference_as_percent_of_the_mean_size": 25.6, "mean_absolute_difference_in_changes_between_members_as_percent_of_their_mean_size": null}, "DD-PBE0 against r²SCAN": {"on_each_member's_sign": {"agree": 7, "disagree": 0}, "on_each_pair's_order": {"agree": 4, "disagree": 0, "too_close_to_tell": 17}, "mean_difference": 0.281, "mean_absolute_difference_as_percent_of_the_mean_size": 23.1, "mean_absolute_difference_in_changes_between_members_as_percent_of_their_mean_size": null}, "HISS against r²SCAN": {"on_each_member's_sign": {"agree": 7, "disagree": 0}, "on_each_pair's_order": {"agree": 4, "disagree": 0, "too_close_to_tell": 17}, "mean_difference": 0.164, "mean_absolute_difference_as_percent_of_the_mean_size": 13.5, "mean_absolute_difference_in_changes_between_members_as_percent_of_their_mean_size": null}, "HSE06, relaxed against r²SCAN": {"on_each_member's_sign": {"agree": 7, "disagree": 0}, "on_each_pair's_order": {"agree": 4, "disagree": 0, "too_close_to_tell": 17}, "mean_difference": 0.319, "mean_absolute_difference_as_percent_of_the_mean_size": 26.2, "mean_absolute_difference_in_changes_between_members_as_percent_of_their_mean_size": null}}}, {"quantity": "the mean over sites of the formation energy at charge 0, as a whole molecule, in eV", "methods_and_checks": ["Plane-wave PAW DFT in our DFT code, in periodic amorphous cells of about 72 metal atoms that a learned potential quenched and r²SCAN relaxed. r²SCAN found the structures, and the hybrids are single points there. DD-PBE0 has 1/ε∞ of exact exchange, and HISS is a double range-separated hybrid. Each site is an O that was chosen beside its cell's widest void. \"HSE06, relaxed\" is no single point, but has each structure converged again in HSE06. At each charge DFT relaxed starting structures about the site. Where a first round of those gave a form of the wanted sort, with an even number of electrons, a learned potential proposed more. The lowest form of that sort was taken, which needn't be the lowest in the cell. Where hops were searched, it then settled, step by step, into any lower minimum that it reaches with its charge kept, either over less than 0.2 eV or, if that minimum is no hop away, by a way no higher than its lowest hop. The film wasn't annealed about it. Only the neutral molecule was searched, whole or split into two hydroxyls. For those, each H in turn was also tried on every O within 6 Å of the chosen one, so they needn't be neighbours. The first starts lay within about 3.5 Å of the chosen O, and were followed wherever they relaxed to. No dispersion correction was added, which would lower a molecule's energy in the film. Its turning and rattling are treated as harmonic vibrations, which is crude in a wide void. A formation energy counts from the free molecule at rest. A site that has no such form, as one that traps nothing, has no value. Two sites that lead to one form count once. The methods share their sites, so they can agree on a difference that is only the sites' scatter. At 30 sites of ten such defects in three compositions, r²SCAN's search was repeated with up to twice the starts and other random shakes. Of their 55 forms, 51 kept their energy within 0.05 eV. The other four differed by 0.3 to 0.5 eV (20 to 35% of r²SCAN's mean gap), two each way, so a search can miss a lower form. In cells four times as large, relaxed again in r²SCAN at the lower cutoff and with no new search, 55 formation energies moved by 0.13 eV, and 39 levels by 0.12 (root mean squares; both about 9% of that gap). Those of charged added O, of two holes and of two trapped electrons moved by up to 0.5. At the same structures, 16 r²SCAN levels differed in VASP by 0.04 eV, and 47 formation energies by 0.08 (root mean squares; 3 and 6% of that gap). No energy or level of this defect in an amorphous film was compared with a measurement, so those and their trends with composition are unchecked. In crystals, the enthalpies of making Zn(OH)₂, GaOOH and In(OH)₃ from their metals' oxides and water vapour were compared with measured ones, at 298 K and with r²SCAN's harmonic modes. HSE06's were 20% off (0.14 eV for each H₂O; a root mean square), within our bar of 0.2 eV, DD-PBE0's 19%, HISS's 18% and r²SCAN's 6%. HSE06's changes between metals were off by 97% of the measured changes (0.2 eV), which misses our bar of 50%, mostly as it binds GaOOH's water too weakly. The other hybrids' were about as far off, and r²SCAN's by 25%."], "members": [{"member": "In:Ga:Zn = 2:0:1, cooled at 30 K/ps", "note": "Over 8 of 8 sites, with a standard error of about 0.11.", "r²SCAN": -0.81, "HSE06": -0.51, "DD-PBE0": -0.53, "HISS": -0.66, "HSE06, relaxed": -0.5}, {"member": "In:Ga:Zn = 5:1:3, cooled at 10 K/ps", "note": "Over 6 of 6 sites, with a standard error of about 0.12.", "r²SCAN": -0.44, "HSE06": -0.13, "DD-PBE0": -0.15, "HISS": -0.23, "HSE06, relaxed": -0.14}, {"member": "In:Ga:Zn = 3:1:2, cooled at 10 K/ps", "note": "Over 7 of 7 sites, with a standard error of about 0.09.", "r²SCAN": -0.62, "HSE06": -0.3, "DD-PBE0": -0.32, "HISS": -0.39, "HSE06, relaxed": -0.29}, {"member": "In:Ga:Zn = 4:2:3, cooled at 10 K/ps", "note": "Over 6 of 6 sites, with a standard error of about 0.09.", "r²SCAN": -0.65, "HSE06": -0.3, "DD-PBE0": -0.33, "HISS": -0.39, "HSE06, relaxed": -0.3}, {"member": "In:Ga:Zn = 1:1:1, cooled at 10 K/ps", "note": "Over 8 of 8 sites, with a standard error of about 0.08.", "r²SCAN": -0.81, "HSE06": -0.49, "DD-PBE0": -0.52, "HISS": -0.58, "HSE06, relaxed": -0.49}, {"member": "In:Ga:Zn = 1:3:2, cooled at 10 K/ps", "note": "Over 8 of 8 sites, with a standard error of about 0.07.", "r²SCAN": -0.62, "HSE06": -0.27, "DD-PBE0": -0.3, "HISS": -0.33, "HSE06, relaxed": -0.28}, {"member": "In:Ga:Zn = 0:2:1, cooled at 10 K/ps", "note": "Over 8 of 8 sites, with a standard error of about 0.05.", "r²SCAN": -0.82, "HSE06": -0.49, "DD-PBE0": -0.51, "HISS": -0.52, "HSE06, relaxed": -0.49}], "agreement": {"margin": 0.17, "all methods": {"on_each_member's_sign": {"agree": 6, "disagree": 0, "too_close_to_tell": 1}, "on_each_pair's_order": {"agree": 8, "disagree": 0, "too_close_to_tell": 13}}, "HSE06 against r²SCAN": {"on_each_member's_sign": {"agree": 6, "disagree": 0, "too_close_to_tell": 1}, "on_each_pair's_order": {"agree": 9, "disagree": 0, "too_close_to_tell": 12}, "mean_difference": 0.326, "mean_absolute_difference_as_percent_of_the_mean_size": 47.8, "mean_absolute_difference_in_changes_between_members_as_percent_of_their_mean_size": null}, "DD-PBE0 against r²SCAN": {"on_each_member's_sign": {"agree": 6, "disagree": 0, "too_close_to_tell": 1}, "on_each_pair's_order": {"agree": 10, "disagree": 0, "too_close_to_tell": 11}, "mean_difference": 0.301, "mean_absolute_difference_as_percent_of_the_mean_size": 44.2, "mean_absolute_difference_in_changes_between_members_as_percent_of_their_mean_size": null}, "HISS against r²SCAN": {"on_each_member's_sign": {"agree": 7, "disagree": 0}, "on_each_pair's_order": {"agree": 8, "disagree": 0, "too_close_to_tell": 13}, "mean_difference": 0.239, "mean_absolute_difference_as_percent_of_the_mean_size": 35.0, "mean_absolute_difference_in_changes_between_members_as_percent_of_their_mean_size": null}, "HSE06, relaxed against r²SCAN": {"on_each_member's_sign": {"agree": 6, "disagree": 0, "too_close_to_tell": 1}, "on_each_pair's_order": {"agree": 9, "disagree": 0, "too_close_to_tell": 12}, "mean_difference": 0.326, "mean_absolute_difference_as_percent_of_the_mean_size": 47.8, "mean_absolute_difference_in_changes_between_members_as_percent_of_their_mean_size": null}}}, {"quantity": "the mean over sites of the energy of the lowest two hydroxyls over the lowest whole molecule's, in eV", "methods_and_checks": ["Plane-wave PAW DFT in our DFT code, in periodic amorphous cells of about 72 metal atoms that a learned potential quenched and r²SCAN relaxed. r²SCAN found the structures, and the hybrids are single points there. DD-PBE0 has 1/ε∞ of exact exchange, and HISS is a double range-separated hybrid. Each site is an O that was chosen beside its cell's widest void. \"HSE06, relaxed\" is no single point, but has each structure converged again in HSE06. At each charge DFT relaxed starting structures about the site. Where a first round of those gave a form of the wanted sort, with an even number of electrons, a learned potential proposed more. The lowest form of that sort was taken, which needn't be the lowest in the cell. Where hops were searched, it then settled, step by step, into any lower minimum that it reaches with its charge kept, either over less than 0.2 eV or, if that minimum is no hop away, by a way no higher than its lowest hop. The film wasn't annealed about it. Only the neutral molecule was searched, whole or split into two hydroxyls. For those, each H in turn was also tried on every O within 6 Å of the chosen one, so they needn't be neighbours. The first starts lay within about 3.5 Å of the chosen O, and were followed wherever they relaxed to. No dispersion correction was added, which would lower a molecule's energy in the film. Its turning and rattling are treated as harmonic vibrations, which is crude in a wide void. A formation energy counts from the free molecule at rest. A site that has no such form, as one that traps nothing, has no value. Two sites that lead to one form count once. The methods share their sites, so they can agree on a difference that is only the sites' scatter. At 30 sites of ten such defects in three compositions, r²SCAN's search was repeated with up to twice the starts and other random shakes. Of their 55 forms, 51 kept their energy within 0.05 eV. The other four differed by 0.3 to 0.5 eV (20 to 35% of r²SCAN's mean gap), two each way, so a search can miss a lower form. In cells four times as large, relaxed again in r²SCAN at the lower cutoff and with no new search, 55 formation energies moved by 0.13 eV, and 39 levels by 0.12 (root mean squares; both about 9% of that gap). Those of charged added O, of two holes and of two trapped electrons moved by up to 0.5. At the same structures, 16 r²SCAN levels differed in VASP by 0.04 eV, and 47 formation energies by 0.08 (root mean squares; 3 and 6% of that gap). No energy or level of this defect in an amorphous film was compared with a measurement, so those and their trends with composition are unchecked. In crystals, the enthalpies of making Zn(OH)₂, GaOOH and In(OH)₃ from their metals' oxides and water vapour were compared with measured ones, at 298 K and with r²SCAN's harmonic modes. HSE06's were 20% off (0.14 eV for each H₂O; a root mean square), within our bar of 0.2 eV, DD-PBE0's 19%, HISS's 18% and r²SCAN's 6%. HSE06's changes between metals were off by 97% of the measured changes (0.2 eV), which misses our bar of 50%, mostly as it binds GaOOH's water too weakly. The other hybrids' were about as far off, and r²SCAN's by 25%."], "members": [{"member": "In:Ga:Zn = 2:0:1, cooled at 30 K/ps", "note": "Over 8 of 8 sites, with a standard error of about 0.14.", "r²SCAN": -0.61, "HSE06": -0.63, "DD-PBE0": -0.64, "HISS": -0.72, "HSE06, relaxed": -0.63}, {"member": "In:Ga:Zn = 5:1:3, cooled at 10 K/ps", "note": "Over 6 of 6 sites, with a standard error of about 0.20.", "r²SCAN": -0.87, "HSE06": -0.9, "DD-PBE0": -0.91, "HISS": -1.01, "HSE06, relaxed": -0.88}, {"member": "In:Ga:Zn = 3:1:2, cooled at 10 K/ps", "note": "Over 7 of 7 sites, with a standard error of about 0.18.", "r²SCAN": -0.63, "HSE06": -0.67, "DD-PBE0": -0.68, "HISS": -0.77, "HSE06, relaxed": -0.66}, {"member": "In:Ga:Zn = 4:2:3, cooled at 10 K/ps", "note": "Over 6 of 6 sites, with a standard error of about 0.12.", "r²SCAN": -0.6, "HSE06": -0.58, "DD-PBE0": -0.58, "HISS": -0.59, "HSE06, relaxed": -0.57}, {"member": "In:Ga:Zn = 1:1:1, cooled at 10 K/ps", "note": "Over 8 of 8 sites, with a standard error of about 0.07.", "r²SCAN": -0.33, "HSE06": -0.33, "DD-PBE0": -0.35, "HISS": -0.4, "HSE06, relaxed": -0.33}, {"member": "In:Ga:Zn = 1:3:2, cooled at 10 K/ps", "note": "Over 8 of 8 sites, with a standard error of about 0.16.", "r²SCAN": -0.53, "HSE06": -0.49, "DD-PBE0": -0.5, "HISS": -0.5, "HSE06, relaxed": -0.49}, {"member": "In:Ga:Zn = 0:2:1, cooled at 10 K/ps", "note": "Over 8 of 8 sites, with a standard error of about 0.14.", "r²SCAN": -0.21, "HSE06": -0.23, "DD-PBE0": -0.25, "HISS": -0.28, "HSE06, relaxed": -0.23}], "agreement": {"margin": 0.28, "all methods": {"on_each_member's_sign": {"agree": 6, "disagree": 0, "too_close_to_tell": 1}, "on_each_pair's_order": {"agree": 7, "disagree": 0, "too_close_to_tell": 14}}, "HSE06 against r²SCAN": {"on_each_member's_sign": {"agree": 6, "disagree": 0, "too_close_to_tell": 1}, "on_each_pair's_order": {"agree": 7, "disagree": 0, "too_close_to_tell": 14}, "mean_difference": -0.00714, "mean_absolute_difference_as_percent_of_the_mean_size": 4.5, "mean_absolute_difference_in_changes_between_members_as_percent_of_their_mean_size": null}, "DD-PBE0 against r²SCAN": {"on_each_member's_sign": {"agree": 6, "disagree": 0, "too_close_to_tell": 1}, "on_each_pair's_order": {"agree": 7, "disagree": 0, "too_close_to_tell": 14}, "mean_difference": -0.0186, "mean_absolute_difference_as_percent_of_the_mean_size": 6.1, "mean_absolute_difference_in_changes_between_members_as_percent_of_their_mean_size": null}, "HISS against r²SCAN": {"on_each_member's_sign": {"agree": 6, "disagree": 0, "too_close_to_tell": 1}, "on_each_pair's_order": {"agree": 7, "disagree": 0, "too_close_to_tell": 14}, "mean_difference": -0.07, "mean_absolute_difference_as_percent_of_the_mean_size": 15.1, "mean_absolute_difference_in_changes_between_members_as_percent_of_their_mean_size": null}, "HSE06, relaxed against r²SCAN": {"on_each_member's_sign": {"agree": 6, "disagree": 0, "too_close_to_tell": 1}, "on_each_pair's_order": {"agree": 7, "disagree": 0, "too_close_to_tell": 14}, "mean_difference": -0.00143, "mean_absolute_difference_as_percent_of_the_mean_size": 4.0, "mean_absolute_difference_in_changes_between_members_as_percent_of_their_mean_size": null}}}]}